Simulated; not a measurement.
{"material": "amorphous In₆₂Ga₃₈ oxide", "nominal_atomic_percent": {"Ga": 15.2, "In": 24.8, "O": 60.0}, "how_its_cells_were_made": "The learned potential PET-MAD-S 1.6 cooled 6 melts of about 100 atoms (starting temperature 3100 to 3600 K) at 68 to 79 K/ps, with its pressure corrected to DFT's, to 45% of their starting temperature, and then to 300 K in a few ps. VASP, in r²SCAN+rVV10 without spin, then relaxed each glass's atoms and volume at 0 K. Springs kept the hot anions from pairing. So fast a quench leaves more disorder than a real glass has, and the composition may really crystallise or unmix.", "cell": "Number 6 of 6. One cell's values scatter about the glass's.", "atoms_in_the_cell": {"Ga": 15, "In": 25, "O": 60}, "structure": {"method": "A learned potential's quench, last relaxed in r²SCAN+rVV10 by our DFT code.", "cubic_cell_side_angstrom": 10.87, "positions_angstrom": {"Ga": [[0.24, 1.8, 0.06], [10.45, 9.91, 2.01], [3.9, 4.82, 3.94], [1.38, 2.77, 7.98], [10.48, 7.04, 0.35], [8.1, 8.41, 8.33], [7.17, 0.48, 9.38], [4.14, 1.56, 9.0], [8.58, 10.41, 4.44], [2.07, 10.18, 9.9], [1.53, 5.23, 6.03], [5.43, 8.29, 2.78], [8.26, 1.33, 1.55], [3.74, 5.98, 8.62], [6.54, 3.84, 1.09]], "In": [[6.61, 3.87, 8.45], [3.2, 3.95, 0.44], [10.26, 0.12, 8.0], [7.11, 3.59, 4.27], [9.65, 4.41, 9.91], [5.0, 9.26, 8.79], [0.57, 7.59, 8.06], [5.41, 10.0, 5.43], [2.66, 9.69, 2.63], [0.02, 7.88, 4.77], [6.06, 6.73, 6.16], [9.03, 5.29, 6.49], [4.31, 2.73, 5.96], [4.86, 0.6, 1.11], [7.57, 9.29, 0.85], [9.5, 3.89, 2.35], [1.02, 5.58, 2.7], [10.74, 2.35, 5.23], [1.78, 2.01, 2.69], [2.24, 10.8, 5.93], [3.11, 7.69, 5.63], [8.05, 6.93, 3.48], [2.95, 7.51, 0.27], [7.87, 1.65, 6.48], [6.32, 6.43, 10.74]], "O": [[2.85, 4.07, 5.33], [2.47, 6.36, 7.3], [3.02, 9.76, 0.54], [5.74, 10.46, 10.33], [7.47, 5.6, 5.02], [0.73, 9.24, 3.29], [10.75, 6.42, 6.42], [6.34, 3.1, 6.39], [10.12, 5.28, 0.93], [8.96, 8.61, 4.56], [3.46, 0.77, 2.63], [2.73, 5.53, 10.07], [10.0, 6.22, 3.55], [1.71, 6.46, 4.55], [8.57, 1.25, 8.37], [8.62, 4.16, 8.13], [8.91, 3.32, 5.54], [9.82, 9.01, 8.11], [10.32, 6.47, 9.48], [6.5, 2.03, 1.22], [8.77, 10.57, 2.58], [4.2, 0.69, 6.21], [4.51, 6.3, 4.82], [1.43, 2.99, 0.92], [3.77, 7.82, 2.24], [0.55, 3.82, 6.7], [0.55, 0.3, 9.79], [1.2, 7.12, 1.29], [3.24, 2.86, 7.98], [4.78, 8.41, 6.85], [9.65, 8.55, 1.02], [7.51, 4.7, 2.43], [0.46, 0.59, 1.58], [0.3, 3.0, 9.41], [5.95, 9.95, 2.14], [6.82, 7.4, 1.79], [5.97, 1.89, 8.83], [3.85, 2.04, 10.74], [9.44, 2.58, 0.61], [0.99, 1.14, 7.17], [7.78, 6.96, 7.29], [5.28, 5.37, 7.86], [3.49, 9.48, 4.59], [0.37, 3.6, 3.48], [5.07, 3.39, 3.98], [7.47, 7.98, 10.03], [7.38, 4.59, 10.4], [1.85, 8.4, 9.45], [5.09, 4.9, 0.72], [6.94, 9.89, 8.03], [8.28, 0.18, 0.01], [6.27, 8.26, 4.43], [1.43, 1.21, 4.53], [9.6, 0.51, 5.72], [3.41, 10.73, 8.7], [1.35, 8.87, 6.3], [7.02, 0.32, 5.07], [2.88, 4.66, 2.44], [8.46, 2.25, 3.2], [4.62, 7.39, 9.73]]}}, "density": {"method": "The volume that VASP's r²SCAN+rVV10 gave after the learned potential's quench.", "known_error": "It was 4% from the measured density (root mean square) in 45 oxide glasses and dense films.", "g_per_cm3": 6.3}, "thermal_conductivity": {"method": "Calculated by the harmonic theory of Allen and Feldman, in r²SCAN+rVV10 without spin, by our plane-wave PAW DFT code. That relaxed the cell's atoms again at its volume, to 0.003 eV/Å, and found its force constants by perturbation theory, at 500 eV and Γ. They were interpolated to 4×4×4 wavevectors, with the long-ranged forces of the Born charges. A mode's diffusivity sums its couplings to the others by the heat flux, and we gave that sum's delta function a Gaussian's standard deviation of 1 meV, which is four spacings of the lower half of the modes. The modes have Bose–Einstein statistics, and the structure is frozen at every temperature. Anharmonicity, the long free paths of sound waves, any electrons' heat and a film's interfaces are left out.", "known_error": "It usually reads low, and it failed its check on films. For about 55 bulk oxide glasses at room temperature, it gave a median 0.8 of the measured value, and 0.65 to 1.1 for eight in ten. About a quarter of those were measured as diffusivities, which we multiplied by our own heat capacities. For 19 oxide and nitride films the median was 0.8 too, but that range was 0.5 to 1.6, and it predicted the changes between one laboratory's films no better than assuming none. In–Zn and In–Ga–Zn oxides read 0.45 to 0.75, and no oxide of Hf or Zr could be checked. Other temperatures are nearly unchecked, and the cold values can be much lower still, as Si₃N₄'s was at 100 K.", "at_300_k_w_per_m_k": 0.76, "along_x_y_and_z_at_300_k_w_per_m_k": [0.77, 0.794, 0.717], "by_temperature_w_per_m_k": {"100 K": 0.44, "150 K": 0.568, "200 K": 0.656, "250 K": 0.718, "300 K": 0.76, "400 K": 0.813, "500 K": 0.841, "600 K": 0.858}}, "dielectric_response": {"method": "Perturbation theory in r²SCAN+rVV10 by our DFT code, on a shifted 2×2×2 mesh, with the ions' part from the harmonic modes at Γ. One soft mode can dominate that part in a cell.", "known_error": "These weren't themselves checked against measurements. In 356 oxide cells both constants were a median 2% above those of a method in VASP, whose static constant erred by about 25% against measured oxides. That one was 1.6 to 1.8 times too high for five of nine films with much La or Zr, and only 0.4 to 0.6 of the four highest measured constants, those of Nb₂O₅, SrTa₂O₆, LaLuO₃ and a bismuth borate.", "electronic_dielectric_constant": 4.14, "static_dielectric_constant": 14.1, "mean_born_charges_e": {"Ga": 2.89, "In": 3.26, "O": -2.08}}, "run_times": ["r²SCAN+rVV10 relaxation, perturbation theory with a field and Allen–Feldman sums in our DFT code (100 atoms): 639 s on 16 vCPUs (AMD EPYC)."]}